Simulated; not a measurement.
{"formula": "ZrTi2", "space_group": "Cmcm", "property": "optical response and colour of a metal", "method": {"name": "r²SCAN", "program": "dft", "known_error": "In our tests on 21 metals, its reflectance near 633 nm missed the measured one by 4 percentage points in the median, but by 19 to 28 in copper, TiN and AuAl₂, and in an earlier test by 38 in VN."}, "notes": ["The spectrum is that of independent particles, without local fields or spin–orbit coupling. The free electrons' damping isn't calculated, but taken as 0.1 eV. The transitions between bands are smeared by 0.1 eV, and their lifetimes, which would smooth peaks and dips, are left out.", "A reflectance is a flat surface's at normal incidence, and the colour is that of its mirror reflection in daylight. They and ε are means over polarisations. The film is free-standing and has that mean ε, and the sunlight is AM1.5G. The sphere is far smaller than the wavelength, and a value for a range is a mean over photon energy.", "These are the figures of the magnetic order that is given, and can change much with that order. The plasma energy and colour can be far off if the moments are false.", "The lowest plasmon is taken as the first energy at which ε₁ rises through zero with an ε₂ under 2, or under 5 if that zero is sharp. The strongest peak of energy loss can lie far higher. Over 8 eV ε₁ often grazes zero, so the plasmon can be many eV wide, and another zero could have counted. Its energy hasn't been tested against measurement."], "caution": "The crystal's structure or ground state is in some doubt; see the notes after the results.", "values": {"unscreened_plasma_energy_of_free_electrons_eV": 2.51, "least_unscreened_plasma_energy_over_polarisations_eV": 2.36, "polarisation_of_plasmon_and_onset": "none, as they are those of the mean ε", "lowest_plasmon_eV": 9.34, "interband_onset_eV": null, "reflectance_percent": {"450 nm": 58, "550 nm": 59, "633 nm": 59, "650 nm": 59}, "permittivity_at_633_nm": {"ε1": 0.35, "ε2": 27}, "interband_ε2": {"0.5 eV": 60, "0.75 eV": 61, "1 eV": 53, "1.25 eV": 39, "1.5 eV": 31, "2 eV": 27, "3 eV": 16, "5 eV": 7.9}, "colour_CIELAB": {"L*": 81, "a*": -1, "b*": 0, "C*": 1}, "sunlight_absorbed_by_an_opaque_piece_percent": 39, "daylight_through_a_10_nm_film_percent": 17, "width_of_hyperbolic_range_eV": 0.0, "absorption_of_a_small_sphere_in_water_um2_per_um3": {"400 to 700 nm": 12, "700 to 1350 nm": 4.0}, "mean_interband_ε2_from_800_to_2500_nm": 49}, "structure": {"cell": {"a": 9.351, "b": 5.201, "c": 4.795}, "sites": [["Zr", "4c", 0, 0.1959, 0.25], ["Ti", "8g", 0.1775, 0.6692, 0.25]], "relaxed_in": "r²SCAN", "starting_structure": "a calculated one from the Open Quantum Materials Database"}, "ground_state": {"method": "r²SCAN", "program": "dft", "energy_above_hull_meV_per_atom": 47, "magnetic_order": "antiferromagnetic", "kind_of_order_is_decided_in_this_method": false}, "notes_on_the_results": {"notes": ["The free electrons' plasma energy is 2.51 eV (2.5 along a, 2.6 along b and 2.4 along c). The mean ε₁ first rises through zero at 0.40 eV, but with an ε₂ of 72 that is too damped to count as a plasmon. The lowest zero that is sharp, or has little loss, is the plasmon at 9.34 eV.", "Up to 8 eV, the mean ε₂ of the transitions between bands has a local peak of 3.9 at 7.5 eV. It is already over 1 at 0.3 eV, the lowest energy that is looked at, so no onset is given. A clear window, in which it stays under 1 just above the plasmon, is looked for only where the plasmon lies under 5 eV.", "At 633 nm, by axis, ε is 2.8 + 31i along a, 3.8 + 27i along b and −5.6 + 24i along c. Depending on the polarisation, it reflects 59% along a, 56% along b and 61% along c, a contrast of 5 points.", "The absorption of a small sphere of it in water has no strong, clear peak between 0.5 and 5 eV, but rises to 61 μm² per μm³ by 5 eV. The sphere's plasmon needs ε₁ near −3.5 and a small ε₂.", "From 0.88 eV to 2.33 eV, ε₁ is negative for one polarisation and positive for another, and that is the widest of several such stretches. But to count as hyperbolic it has to be larger in size than ε₂ in both, and no such range is 0.05 eV wide. Within that stretch it comes nearest at 1.80 eV, where ε is 6.1 + 29i along a, 5.1 + 26i along b and −5.6 + 27i along c.", "The remaining notes are on the crystal's structure and ground state.", "Another structure of this formula, one from the Materials Project in space group P6/mmm, lies 15 meV per atom below the crystal.", "The magnetic order is undecided, since the lowest states are too close to rank with confidence. DFT often gives a metal weak moments that the real one lacks, so this one's may not be real."]}, "run_times": {"this_property": ["r²SCAN single point with independent-particle optics (6 atoms, 768 k-points, 65 empty bands, k·p interpolation between the k-points, spin-polarised): 28 min on 16 vCPUs (AMD EPYC)."]}}